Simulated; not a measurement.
{"formula": "BaSi6ON8", "space_group": "Imm2", "property": "point defect", "of": {"defect": "Mn on Si's site", "site": ["Si", "8e", 0.1959, 0.3406, 0.9653]}, "method": {"name": "HSE06 supercell at one k-point, with the atoms held where r²SCAN left them after a search in PBEsol, and corrected for its size", "program": "VASP 6.6.1, with our DFT code for the band gap and the permittivities, and pydefect 0.10.1 for the correction", "known_error": "Twelve levels of V to Ni in five semiconductors, none an oxide or halide, lay 0.2 eV too near the valence band on average and up to 0.75."}, "notes": ["Only the nearest neighbours are listed, so longer bonds may be left out.", "The remaining notes are on the crystal's structure and ground state.", "The gap in r²SCAN is typically 20 to 30% too narrow, by our tests."], "caution": "Some of these results are doubtful; see the notes after them.", "values": {"host_band_gap_eV": 5.62, "stable_charges": [1, 0, -1, -2, -3], "transition_levels": [{"charges": "+1/0", "above_valence_band_eV": 1.14, "below_conduction_band_eV": 4.48}, {"charges": "0/-1", "above_valence_band_eV": 1.96, "below_conduction_band_eV": 3.66}, {"charges": "-1/-2", "above_valence_band_eV": 2.76, "below_conduction_band_eV": 2.87}, {"charges": "-2/-3", "above_valence_band_eV": 5.58, "below_conduction_band_eV": 0.04}]}, "structure": {"cell": {"a": 8.12, "b": 9.717, "c": 4.841}, "sites": [["Ba", "2a", 0, 0, 0], ["Si", "4d", 0, 0.339, 0.4615], ["Si", "8e", 0.1959, 0.3406, 0.9653], ["O", "2b", 0, 0.5, 0.379], ["N", "4c", 0.2282, 0, 0.4356], ["N", "4d", 0, 0.3121, 0.8111], ["N", "8e", 0.1747, 0.2776, 0.3037]], "relaxed_in": "r²SCAN", "starting_structure": "a calculated one from the Materials Project"}, "ground_state": {"method": "r²SCAN", "program": "our DFT code", "energy_above_hull_meV_per_atom": 0, "magnetic_order": "none"}, "notes_on_the_results": {"notes": ["Charges from +3 to −3 were calculated, in a supercell of 64 atoms whose images lie 9.5 Å apart. There, at one mean-value k-point, away from Γ, VASP relaxed 39 defect structures with PBEsol, and then, with r²SCAN, the best at each charge that the defect held. A relaxation stops, often at its first step in the second functional, once it is predicted to gain under 4 meV more in the first or 8 meV in the second, and that gain is counted. One that runs out of steps may have up to 50 meV left. The size correction (after Kumagai and Oba) uses a static permittivity of 11.3 to 11.9 by axis. Of two sites it is on the one that is lowest at a charge of +3, by 0.68 eV in PBEsol. Its other charges were started only there, and on another site its levels may differ.", "VASP then ran HSE06 on five of the defect's structures and on the perfect cell, with the atoms held. Those are the states that were stable in r²SCAN or might become so, and the hybrid hasn't tested any other charge. The valence-band top is the perfect cell's highest level, moved by r²SCAN's step from its k-point to the true top, and the gap of 5.6 eV is HSE06's by our DFT code.", "As the Fermi level rises through the gap, the defect's charge goes from +1 to 0, then −1, then −2, then −3. (+1/0) lies 1.14 eV above the valence-band top and 4.48 eV below the conduction-band bottom. (0/−1) lies 1.96 eV above the valence-band top and 3.66 eV below the conduction-band bottom. (−1/−2) lies 2.76 eV above the valence-band top and 2.87 eV below the conduction-band bottom. (−2/−3) lies 5.58 eV above the valence-band top and 0.04 eV below the conduction-band bottom.", "Counting from the valence-band top, the study from r²SCAN's energies, in the same gap, has (+1/0) at 1.69 eV; (0/−1) at 2.41 eV; (−1/−2) at 3.13 eV; (−2/−3) at 5.43 eV.", "At a charge of +1, with two unpaired electrons and 89% of the atoms' spin on one Mn, it has 4 N at 1.67 to 1.84 Å, where Si had 4 N at 1.67 to 1.78 Å. At a charge of 0, with three unpaired electrons and 90% of the atoms' spin on one Mn, it has 4 N at 1.74 to 1.93 Å, where Si had 4 N at 1.67 to 1.78 Å. At a charge of −1, with four unpaired electrons and 96% of the atoms' spin on one Mn, it has 4 N at 1.83 to 2.01 Å, where Si had 4 N at 1.67 to 1.78 Å. At a charge of −2, with five unpaired electrons and 96% of the atoms' spin on one Mn, it has 4 N at 1.95 to 2.06 Å, where Si had 4 N at 1.67 to 1.78 Å. At a charge of −3, with four unpaired electrons and 94% of the atoms' spin on one Mn, it has 4 N at 1.93 to 2.23 Å, where Si had 4 N at 1.67 to 1.78 Å, and lies 0.4 Å off the site.", "At a charge of +1, HSE06 leaves a force of 0.8 eV/Å, net of any in the perfect cell, on an atom, so that state might gain up to some tenths of an eV by relaxing.", "Where Mn has a partly filled d or f shell, its levels are less sure, since its structures and spins are r²SCAN's, and a hybrid too can misplace such a shell. That near the conduction-band bottom, and at so high a charge, (−2/−3) may not lie in the gap at all, given the error of the correction for the cell's size.", "In the study in r²SCAN, the last electron at a charge of −3 is bound hardly more deeply, if at all, than one that traps itself in the perfect crystal, which gains perhaps 0.47 eV with its self-interaction avoided. So it may belong or pass to the host, and that charge may not be stable. HSE06 often makes so wide a gap too narrow, by a few tenths of an eV or, in the widest, by over 2 eV, so levels may lie further from one edge or both than is given, and one just inside the true gap may be missed."]}, "run_times": {"this_property": ["Our DFT code, r²SCAN single point (16 atoms, 45 k-points): 7 s on 4 vCPUs (AMD EPYC).", "Our DFT code, HSE06 single point with band energies (16 atoms, 32 k-points, bands at 3 k-points): 35 s on 16 vCPUs (AMD EPYC).", "Our DFT code, r²SCAN single point with band energies (16 atoms, 108 k-points, bands at 4 k-points): 18 s on 4 vCPUs (AMD EPYC).", "Our DFT code, r²SCAN DFPT Γ-point phonons, permittivity and Born charges with their ground state (16 atoms, 45 k-points, further k-points of its own for the field's response): 31 s on 16 vCPUs (AMD EPYC).", "pydefect, finite-size charge corrections, 44 runs: 1 to 4 s each on 4 vCPUs, summing to 96 s.", "Its runs, timed or not, include those on the perfect crystal, and the semilocal search for the defect's structures."]}}